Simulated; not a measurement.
{"formula": "Mn2Se3", "space_group": "R-3m", "property": "Bader charges", "method": {"name": "r²SCAN+rVV10, with Bader's analysis of the density", "program": "our DFT code", "known_error": "In our tests on over 100 crystals, our DFT code's and VASP's mean charges of an element differed by 0.01 e in the median, and by about 0.3 e at most, in perchlorates, where our DFT code's match a calculation with all the electrons."}, "notes": ["Sites are numbered by element in the order of the structure's list, and are given only where an element's atoms differ by 0.05 e or more.", "A Bader charge is not an oxidation state: in a salt it's usually smaller, and in an alloy it also counts how the atoms share the space.", "Our own script averages the atoms' charges, and gives any maximum of the density on a bond between two like atoms of a non-metal or metalloid to those atoms.", "Electrons between the atoms, as in an electride, count as an atom's unless the density has a maximum there.", "The remaining notes are on the crystal's structure and ground state.", "Without a U, r²SCAN+rVV10 can turn an insulating sulfide or selenide with moments into a metal, as r²SCAN did GaV₄S₈ in our tests, though most such metals had no gap in HSE06 either.", "r²SCAN+rVV10 can give a metal moments that are too large, or that the real one lacks, and can choose the wrong order.", "r²SCAN's large moments on Mn made several metals' volumes over 5% too large in our tests."], "caution": "The crystal's structure or ground state is in some doubt; see the notes after the results.", "structure": {"cell": {"a": 3.668, "c": 26.711}, "sites": [["Mn", "6c", 0, 0, 0.3953], ["Se", "3a", 0, 0, 0], ["Se", "6c", 0, 0, 0.2221]], "relaxed_in": "r²SCAN+rVV10", "starting_structure": "a calculated one from the Alexandria database"}, "values": {"mean_charges_e": {"Mn": 1.16, "Se": -0.77}, "charges_of_unlike_sites_e": {"Se1": -0.95, "Se2": -0.68}, "mean_basin_volumes_Å3": {"Mn": 11.3, "Se": 27.1}}, "ground_state": {"method": "r²SCAN+rVV10", "program": "our DFT code", "energy_above_hull_meV_per_atom": 34, "magnetic_order": "ferromagnetic"}, "notes_on_the_results": {"notes": ["The remaining notes are on the crystal's structure and ground state.", "Another structure of this formula, one from Alexandria in space group C2/m, lies 28 meV per atom below the crystal.", "The Mn ions lie on a symmetry axis and, by a rough count from the net moment, may have their d level partly filled, and no run started from a Jahn–Teller distortion that alternates from ion to ion. So r²SCAN+rVV10 could have missed a gap that needs such a distortion, or an order of the orbitals or charges."]}, "run_times": {"this_property": ["Our DFT code, r²SCAN+rVV10 single point with Bader charges (5 atoms, 968 k-points, spin-polarised): 91 s on 4 vCPUs (Intel Xeon)."]}}